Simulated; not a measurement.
{"guest": "C", "face": "RuAl(110)", "about": "C in place of Al, from the face inwards. That bears on whether it gathers at the face of a growing film of RuAl, or is buried in it. The face was cut from the crystal with a = 2.99 Å, with Al and Ru outermost. In r²SCAN+rVV10 a thinner clean slab has a lower magnetic state, which isn't used.", "method": "Plane-wave PAW DFT in VASP 6.6.1, with its usual datasets at 450 eV. rev-vdW-DF2 made the structures, from the proposals of the learned potential PET-MAD. RPBE, BEEF-vdW and r²SCAN+rVV10 are single points on those, with all lengths scaled to each one's own lattice. The face is an ideal one, in a small cell with no other defect, and energies are electronic unless they say otherwise. The slab is Al36Ru36, 10.6 Å thick with its lowest 24 atoms held, in a cell of 0.76 nm² by 24.1 Å. Its k-mesh is 3×3 for structures and 4×4 shifted for energies, which are extrapolated from a Gaussian smearing of 0.2 eV, and have a dipole correction. The slab's runs have no spin, and each state was tested for a magnet from one start in rev-vdW-DF2. Against rev-vdW-DF2's, lengths are +1.0% in RPBE, +0.6% in BEEF-vdW, -0.4% in r²SCAN+rVV10. The guest is counted from CH4 less 2 H2, in the gas, and the atom that it replaces from solid Al, which needn't be in equilibrium with this compound.", "search": "One Al atom was replaced in each of 3 of its planes. At each site, PET-MAD relaxed 32 starts up to 1.5 Å off the site, and DFT the lowest one or two that stayed within 2.4 Å of it and left the other atoms on theirs. Any structure in which whole planes of the film had slid was set aside, even if lower, since these values are for the unfaulted film. The guest may be lower between the atoms, on top of the face, or where a neighbour has filled the site, none of which is sought here, and nor is any barrier.", "known_errors": ["Our check against measurements, mostly quoted ones, had only lone atoms in pure metals, with no halogen and only two on a lattice site. It added the interstitials' zero-point energies. For the deepest H's energy against the enthalpy of solution in the bulk, in 14 cases (H), rev-vdW-DF2 was off by a mean 0.11 eV (24% of their mean size), and by 21% in the changes between them, which met our mark. The first figure is 42% in RPBE, 52% in BEEF-vdW and 23% in r²SCAN+rVV10. For the face's state against the deepest, beside the enthalpy of segregation, in 15 cases (C, S, Si and H), rev-vdW-DF2 was off by a mean 0.29 eV (23% of their mean size), and by 56% in the changes between them, which missed our mark. The first figure is 25% in RPBE, 25% in BEEF-vdW and 30% in r²SCAN+rVV10. Those on a lattice site were off by 0.70 eV (50%) and 0.75 eV (79%), against measurements that we had marked beforehand as weak.", "In random samples, the differences between a case's states and tops moved by a mean 0.01 eV (1% of their mean size) and at most 0.10 eV, in 174 cases, with two more k-points each way in rev-vdW-DF2. Lone atoms' formation energies then moved by a mean 0.01 eV (1% of their mean size) and at most 0.14 eV, in 171 cases. The Bader charges' grid wasn't tested.", "Our DFT code, a second code with its own datasets, differed on the energies between states and tops by a mean 0.02 eV (1% of their mean size) and at most 0.14 eV, in 122 cases, and in r²SCAN+rVV10 by a mean 0.02 eV (1% of their mean size) and at most 0.15 eV, in 122 cases. It didn't repeat the formation energies.", "On lattice sites, a larger slab moved those differences in rev-vdW-DF2 by a mean 0.11 eV (13% of their mean size) and at most 0.53 eV, in 18 cases, and the formation energies by a mean 0.09 eV (5% of their mean size) and at most 0.59 eV, in 20 cases.", "Between the atoms, a larger slab moved those differences in rev-vdW-DF2 by a mean 0.08 eV (4% of their mean size) and at most 0.37 eV, in 9 cases, and the formation energies by a mean 0.05 eV (4% of their mean size) and at most 0.20 eV, in 9 cases.", "With three times the starts, on the same potential, 1 of 119 states and 1 of 15 tops were new or over 0.05 eV lower."], "sites": [{"site_under_the_outermost_atoms_Å": 0.0, "the_guest_lies": "beside or over the vacancy, rather than in it", "formation_energy_eV": {"rev-vdW-DF2": 3.65, "RPBE": 3.93, "BEEF-vdW": 3.75, "r²SCAN+rVV10": 3.95, "range": "0.30 eV, 8% of their mean size", "signs": "agree"}, "energy_over_that_at_4.2_Å_eV": {"rev-vdW-DF2": -1.09, "RPBE": -1.12, "BEEF-vdW": -1.2, "r²SCAN+rVV10": -1.24, "range": "0.15 eV, 13% of their mean size", "signs": "agree"}, "in_rev-vdW-DF2": {"move_off_the_site_Å": 1.07, "height_over_the_clean_face's_outermost_atoms_Å": -0.71, "nearest_neighbours_Å": {"Ru": [1.99, 2.0, 2.08, 2.11], "Al": [2.13]}, "bader_charge_e": -0.88, "largest_move_of_a_film_atom_Å": 0.2, "it_and_its_neighbours_Å": "C 0.00 0.00 -0.71; Ru 0.72 1.74 -0.08; Ru 1.62 -0.96 -0.06; Ru -1.24 1.05 -2.00; Ru -0.29 -1.64 -2.01; Al 1.37 0.46 -2.28"}}, {"site_under_the_outermost_atoms_Å": 2.1, "the_guest_lies": "beside or over the vacancy, rather than in it", "formation_energy_eV": {"rev-vdW-DF2": 4.45, "RPBE": 4.85, "BEEF-vdW": 4.76, "r²SCAN+rVV10": 4.92, "range": "0.47 eV, 10% of their mean size", "signs": "agree"}, "energy_over_that_at_4.2_Å_eV": {"rev-vdW-DF2": -0.29, "RPBE": -0.2, "BEEF-vdW": -0.18, "r²SCAN+rVV10": -0.27, "range": "0.11 eV, 47% of their mean size", "signs": "agree"}, "in_rev-vdW-DF2": {"move_off_the_site_Å": 1.13, "height_over_the_clean_face's_outermost_atoms_Å": -2.11, "nearest_neighbours_Å": {"Ru": [1.94, 2.0, 2.08, 2.08], "Al": [2.12]}, "bader_charge_e": -0.84, "largest_move_of_a_film_atom_Å": 0.5, "it_and_its_neighbours_Å": "C 0.00 0.00 -2.11; Ru 0.09 -0.23 -0.18; Ru 0.10 -0.28 -4.09; Ru 2.05 0.35 -2.12; Ru -1.82 -1.02 -2.12; Al 0.70 -2.00 -2.09"}}, {"site_under_the_outermost_atoms_Å": 4.2, "the_guest_lies": "beside or over the vacancy, rather than in it", "formation_energy_eV": {"rev-vdW-DF2": 4.74, "RPBE": 5.05, "BEEF-vdW": 4.95, "r²SCAN+rVV10": 5.19, "range": "0.45 eV, 9% of their mean size", "signs": "agree"}, "in_rev-vdW-DF2": {"move_off_the_site_Å": 1.15, "height_over_the_clean_face's_outermost_atoms_Å": -3.43, "nearest_neighbours_Å": {"Ru": [2.02, 2.02, 2.03, 2.03], "Al": [2.12]}, "bader_charge_e": -0.85, "largest_move_of_a_film_atom_Å": 0.29, "it_and_its_neighbours_Å": "C 0.00 0.00 -3.43; Ru 0.68 1.74 -4.20; Ru -1.22 1.07 -2.22; Ru 1.62 -0.93 -4.21; Ru -0.27 -1.60 -2.22; Al 1.39 0.50 -1.91"}}], "doubts": ["Some of these results are doubtful; see the notes after them."], "notes_on_the_results": {"doubts": ["The state at 2.1 Å isn't the lowest that was found. A structure with one of the film's atoms moved by over 1.5 Å lies 0.97 eV lower, in rev-vdW-DF2 on the structures' mesh, and such structures weren't sought for themselves."]}, "run_times": ["rev-vdW-DF2 single points on a crystal at several volumes in VASP, 2 runs (1 to 2 atoms): 364 to 379 s each on 16 vCPUs (AMD EPYC).", "RPBE single points on a crystal at several volumes in VASP, 2 runs (1 to 2 atoms): 19 to 29 s each on 16 vCPUs (AMD EPYC).", "BEEF-vdW single points on a crystal at several volumes in VASP, 2 runs (1 to 2 atoms): 347 to 378 s each on 16 vCPUs (AMD EPYC).", "r²SCAN+rVV10 single points on a crystal at several volumes in VASP, 2 runs (1 to 2 atoms): 96 to 100 s each on 16 vCPUs (AMD EPYC).", "a search with the learned potential PET-MAD, 4 runs (72 atoms): 50 to 66 s each on 16 vCPUs (AMD EPYC).", "rev-vdW-DF2 relaxation of a slab in VASP, with the learned potential PET-MAD choosing the steps, 8 runs (72 atoms): 670 to 1,142 s each on 16 vCPUs (AMD EPYC, Intel Xeon).", "rev-vdW-DF2 single point on a slab in VASP, with Bader's charges by critic2, 5 runs (72 atoms): 677 to 1,082 s each on 16 vCPUs (AMD EPYC, Intel Xeon).", "RPBE, BEEF-vdW and r²SCAN+rVV10 single points on a slab in VASP, 4 runs (72 atoms): 2,503 to 3,793 s each on 16 vCPUs (AMD EPYC, Intel Xeon).", "rev-vdW-DF2 test for spin in VASP, 4 runs (72 atoms): 2,017 to 2,833 s each on 16 vCPUs (AMD EPYC, Intel Xeon).", "rev-vdW-DF2 relaxation of a molecule, and its single points in four functionals, in VASP, 2 runs (2 to 5 atoms): 132 to 153 s each on 16 vCPUs (AMD EPYC)."]}